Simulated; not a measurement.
{"formula": "Ba2HoNbO6", "space_group": "Fm-3m", "property": "effective masses", "method": {"name": "r²SCAN without spin–orbit coupling or phonons, as the bare bands' conductivity masses, averaged over each edge's carriers at 300 K", "program": "Our DFT code and BoltzTraP2 26.3.1", "known_error": "We have no test with 4f electrons in the core, and in our tests against HSE06 with spin–orbit coupling, r²SCAN's mean masses were 8% off for the electrons of 12 semiconductors and 13% off for the holes of nine, which were mostly too light."}, "notes": ["The distance to the next band is the least at one k-point, among the states within 0.1 eV of the edge.", "Real 4f levels, which are left out, can lie within the gap, and then take the place of a band edge.", "The remaining notes are on the crystal's structure and ground state.", "Ho is calculated as trivalent, with its 4f electrons held in the core, so their moment and levels are left out. Its PAW file is pslibrary's, regenerated with an added f projector that was set by agreement with VASP.", "The gap in r²SCAN is usually too narrow, but the 4f levels that are left out, above all Pr's and Tb's, can really lie inside a wide gap, and make the real one narrower still."], "structure": {"cell": {"a": 8.438}, "sites": [["Ba", "8c", 0.25, 0.25, 0.25], ["Ho", "4a", 0, 0, 0], ["Nb", "4b", 0.5, 0.5, 0.5], ["O", "24e", 0.2634, 0, 0]], "relaxed_in": "r²SCAN", "starting_structure": "a calculated one from the Materials Project"}, "values": {"electron_mass_mₑ": 0.76, "electron_density_of_states_mass_mₑ": 5.0, "effective_density_of_conduction_states_at_300_K_per_cm3": 2.8e+20, "conduction_bottom_at": "Γ", "distance_to_the_next_conduction_band_eV": 0.0, "hole_mass_mₑ": 2.2, "hole_density_of_states_mass_mₑ": 7.2, "effective_density_of_valence_states_at_300_K_per_cm3": 4.9e+20, "valence_top_at": "Γ", "distance_to_the_next_valence_band_eV": 0.0}, "ground_state": {"method": "r²SCAN", "program": "our DFT code", "energy_above_hull_meV_per_atom": 0, "magnetic_order_without_4f_moments": "none"}, "notes_on_the_results": {"notes": ["Three bands meet at the conduction bottom.", "Three bands meet at the valence top."]}, "run_times": {"this_property": ["Our DFT code, r²SCAN single point with band energies, 4 runs (10 atoms, 4×4×4 k-mesh): from 2 s (bands at 1 k-point) to 8 s (bands at 104 k-points) on 4 vCPUs (AMD EPYC), summing to 20 s.", "Our DFT code, r²SCAN single point with band energies, 3 runs (10 atoms, 4×4×4 k-mesh): from 5 s (bands at 248 k-points) to 7 s (bands at 320 k-points) on 16 vCPUs (AMD EPYC), summing to 18 s.", "BoltzTraP2, band interpolation and Boltzmann transport (10 atoms, 9 bands, 429 irreducible k-points): 19 s on 4 vCPUs (AMD EPYC).", "Together these used 7.4 vCPU-minutes."]}}